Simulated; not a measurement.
{"formula": "C4H10Cl4NbS2", "space_group": "P2_1", "property": "magnetic ground state among collinear orders", "method": {"name": "r²SCAN+rVV10", "program": "dft", "known_error": "On insulators without a U in our tests, it told rightly whether a magnet has a net moment or is an antiferromagnet in 124 of 135, missed measured ordered moments by 0.4 μB on average, and gave an order to 9 of 22 that really have none. Its competing phases and elements may have used any of our builds. Put on one zero, their energies agreed within 0.13 meV per atom in nine of ten, but about one magnetic run in fifty ended in another state."}, "notes": ["The moments are spins alone, and a site's is that within a sphere whose radius is about 0.4 of its atom's shortest bond.", "A label such as Cl1 counts that element's sites, in the structure's order.", "Without a U, the gap in r²SCAN+rVV10 of a compound with moments on an open d shell can be several times too narrow."], "caution": "Some of these results are doubtful; see the notes after them.", "values": {"magnetic_order": "ferromagnetic", "kind_of_order_is_decided_in_this_method": false, "net_moment_μB_per_formula_unit": 1.0, "magnetisation_T": 0.04, "site_moments_μB": {"Nb": 0.56, "Cl1": 0.04, "Cl3": 0.04}, "list_of_orders": [{"order": "parallel spins", "energy_meV_per_magnetic_atom": 0}, {"order": "spins opposed in all of the Nb–Nb pairs at 6.71 Å and none at 7.20 Å", "energy_meV_per_magnetic_atom": 0.1}, {"order": "spins opposed in none of the Nb–Nb pairs at 6.71 Å and half at 7.20 Å", "energy_meV_per_magnetic_atom": 0.2}, {"order": "spins opposed in half of the Nb–Nb pairs at 6.71 Å and 1/4 at 7.20 Å", "energy_meV_per_magnetic_atom": 0.3}]}, "structure": {"cell": {"a": 7.209, "b": 11.223, "c": 7.948, "beta": 115.81}, "sites": [["Nb", "2a", 0.1939, -0.0002, 0.2458], ["C", "2a", 0.0194, 0.0854, 0.7501], ["C", "2a", 0.3159, 0.3525, 0.6606], ["C", "2a", 0.4033, 0.8801, 0.9612], ["C", "2a", 0.4355, 0.0123, 0.9462], ["H", "2a", 0.0226, 0.4918, 0.2754], ["H", "2a", 0.05, 0.122, 0.6377], ["H", "2a", 0.1048, 0.6352, 0.2392], ["H", "2a", 0.2279, 0.2929, 0.7064], ["H", "2a", 0.2521, 0.8509, 0.8586], ["H", "2a", 0.2659, 0.4442, 0.659], ["H", "2a", 0.2963, 0.3267, 0.5216], ["H", "2a", 0.4171, 0.5432, 0.9457], ["H", "2a", 0.4324, 0.0328, 0.8105], ["H", "2a", 0.481, 0.3284, 0.0613], ["S", "2a", 0.242, 0.106, 0.9699], ["S", "2a", 0.4151, 0.834, 0.1847], ["Cl", "2a", 0.0284, 0.6487, 0.73], ["Cl", "2a", 0.0691, 0.3909, 0.9923], ["Cl", "2a", 0.1961, 0.8814, 0.4926], ["Cl", "2a", 0.4988, 0.106, 0.4144]], "relaxed_in": "r²SCAN+rVV10", "starting_structure": "a calculated one from the Materials Cloud three-dimensional crystals database, as copied in the data set Massive Atomic Diversity"}, "ground_state": {"method": "r²SCAN+rVV10", "program": "dft", "energy_above_hull_meV_per_atom": 35}, "notes_on_the_results": {"notes": ["By their coarse meshes of k-points, the list's energies can be several meV off.", "The lowest orders that were compared lie within 1 meV per magnetic atom of each other, so in this method the crystal would order only below about 10 K, if at all, unless other pairs of spins couple more strongly.", "The magnetic order is undecided, since the lowest states are too close to rank with confidence. One of them has opposed spins and no net moment, and the values are for another.", "This is the lowest state found from 11 collinear starts. The list's distances and energies, per Nb, are from rougher runs with fewer k-points, on the structure relaxed from parallel spins. With the full k-points, and relaxed only where that promised a gain, the best other state lies 0.1 meV per Nb higher. In the rougher runs, an opposed order at +0.5 meV per Nb has a gap in r²SCAN+rVV10 that is 0.06 eV wider than parallel spins'. The list leaves out further states, from +0.4 up."]}}